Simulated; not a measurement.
{"material": "amorphous Ta₈₀Sr₂₀ oxide", "family": "amorphous high-κ oxides", "design": {"base": "Ta", "second": "Sr", "second_percent": 20, "third": null, "third_percent": 0, "fourth": null, "fourth_percent": 0, "nitrogen": 0}, "nominal_atomic_percent": {"O": 68.75, "Sr": 6.25, "Ta": 25.0}, "method": "One cell of this glass, which learned potentials quenched from the melt and DFT then relaxed. One cell's values scatter about the glass's. Springs kept the hot anions from pairing. So fast a quench leaves more disorder than a real glass has, and the composition may really crystallise or unmix. VASP then calculated the cells in r²SCAN+rVV10 at one k-point, without spin. A cell counts as relaxed if no force is over 0.15 eV/Å. A learned potential proposes how the ions follow a strain or a field, and directions in which it slides are pinned. That can leave one cell's modulus a fifth too high. The moduli are Voigt's averages, an upper bound. Neighbours are counted within 1.32 times the cation's usual distance to its three nearest anions, and their means are over the cations. The mean bond length averages each kind of bond's median. The formation energy is from the elements' crystals and molecules, whose runs had their own cutoff and k-meshes, with no correction. The electrons' responses are plain r²SCAN's. The spectrum is of independent electrons on a finer mesh, with the empty bands raised by HSE06's shift. Tauc's line is fitted where α is 30,000 to 200,000 per cm, and no gap is given where it ends well below the cells' lowest transitions. The index is at 633 nm, from ε∞ in a finite field, with that spectrum's dispersion.", "check_against_measurements": {"summary": "Against measurements on dense films and bulk glasses of oxides and oxynitrides, this method's mean error, and its root-mean-square error in a change, were: density 1% low and 5% (45 cases); Young's modulus 18% low and 21% (29 cases); index 1% high and 3% (34 cases); dielectric constant κ 3% low and 37% (76 cases); Tauc gap 13% low and 23% (31 cases, and 1 with no value). Over amorphous materials of all sorts, they were 1% high and 2% for 50 bond lengths, and 1% high and 13% for 53 coordination numbers. No formation energy or thermal conductivity was compared.", "properties": {"density": {"bar": "met", "least_change_taken_as_resolved": "12%"}, "Young's modulus": {"bar": "missed, with an error in a change of 21% (23% among films), against a bar of 11% and 64% for predicting no change", "least_change_taken_as_resolved": "26%"}, "refractive index": {"bar": "missed, with an error in a change of 4.1% among films, against a bar of 3.5% and 19% for predicting no change", "least_change_taken_as_resolved": "7%"}, "dielectric constant κ": {"bar": "missed, with an error in a change of 37% (45% among films), against a bar of 15% and 90% for predicting no change", "least_change_taken_as_resolved": "57%"}, "Tauc gap": {"bar": "missed, with an error in a change of 23%, against a bar of 9% and 39% for predicting no change", "least_change_taken_as_resolved": "26%"}, "mean bond length": {"bar": "missed, with an error in a change of 2.7% among films, against a bar of 2% and 22% for predicting no change", "least_change_taken_as_resolved": "4%"}, "mean coordination number": {"bar": "missed, with an error in a change of 13% (15% among films), against a bar of 10% and 69% for predicting no change", "least_change_taken_as_resolved": "17%"}}}, "atoms_in_the_cell": {"O": 66, "Sr": 6, "Ta": 24}, "density_g_per_cm3": 7.366, "youngs_modulus_gpa": 87.183, "mean_coordination": 6.1, "mean_bond_length_angstrom": 2.129, "formation_energy_ev_per_atom": -3.131, "bulk_modulus_gpa": 73.68, "shear_modulus_gpa": 33.46, "failures": [], "structure_from_the_learned_potential": {"cubic_cell_side_angstrom": 11.1, "positions_angstrom": {"O": [[6.545, 1.388, 2.568], [2.479, 4.496, 7.757], [3.897, 2.29, 7.092], [9.852, 6.224, 3.845], [10.057, 1.808, 6.973], [9.592, 7.027, 1.035], [8.829, 1.437, 9.65], [4.387, 10.999, 0.593], [7.993, 2.195, 5.037], [5.83, 5.311, 0.594], [2.518, 8.964, 9.268], [6.165, 2.213, 0.155], [9.767, 4.485, 1.833], [1.038, 6.2, 0.666], [2.728, 3.206, 4.438], [5.45, 9.794, 5.893], [3.631, 8.518, 1.018], [7.801, 6.367, 9.748], [2.959, 4.782, 10.308], [3.372, 6.357, 4.398], [1.027, 7.266, 3.043], [9.907, 0.089, 3.968], [0.297, 5.83, 9.005], [4.933, 1.417, 4.857], [9.395, 10.518, 8.337], [3.658, 5.932, 1.709], [7.103, 5.679, 3.455], [6.869, 7.919, 1.071], [7.895, 10.753, 0.861], [3.516, 10.701, 7.422], [1.026, 4.497, 2.595], [3.275, 3.114, 1.655], [3.412, 0.767, 2.772], [0.788, 11.045, 7.529], [0.957, 6.478, 5.76], [1.609, 10.161, 2.007], [0.614, 1.532, 2.444], [4.915, 4.651, 5.828], [7.843, 3.094, 7.783], [5.378, 3.461, 9.03], [5.172, 7.161, 10.243], [6.068, 7.12, 5.433], [7.535, 3.907, 10.173], [10.423, 3.207, 4.621], [5.354, 7.473, 3.069], [6.232, 1.127, 7.663], [10.41, 4.562, 6.953], [0.656, 9.259, 4.701], [5.55, 9.976, 2.733], [7.337, 10.595, 4.482], [7.385, 8.976, 9.579], [9.585, 9.141, 10.764], [9.258, 7.144, 6.485], [0.255, 0.235, 10.262], [0.974, 3.553, 0.048], [8.022, 4.881, 5.808], [5.244, 5.734, 8.188], [9.072, 2.107, 2.38], [0.778, 2.592, 8.748], [5.191, 4.043, 3.305], [1.6, 0.668, 4.896], [3.28, 9.067, 3.886], [7.985, 8.323, 4.343], [0.312, 8.299, 7.666], [6.594, 0.28, 9.935], [2.781, 8.275, 6.433]], "Sr": [[7.318, 3.807, 1.741], [1.288, 2.639, 6.24], [0.986, 8.624, 0.009], [9.621, 9.616, 6.034], [5.063, 8.169, 7.939], [2.043, 1.27, 0.484]], "Ta": [[6.203, 5.269, 9.847], [9.013, 3.317, 6.368], [10.685, 3.061, 2.824], [6.165, 0.488, 0.866], [6.994, 2.201, 9.313], [10.852, 6.09, 2.114], [3.64, 10.03, 2.284], [6.173, 8.964, 4.323], [4.995, 7.173, 1.022], [8.41, 10.517, 9.998], [2.391, 4.696, 1.104], [1.314, 4.306, 9.423], [10.716, 0.917, 8.668], [10.873, 6.47, 7.164], [8.117, 0.984, 3.691], [2.027, 7.709, 4.606], [4.023, 2.498, 3.495], [0.696, 10.916, 3.644], [4.857, 0.616, 6.562], [8.23, 7.743, 10.954], [4.307, 4.122, 7.489], [1.945, 9.465, 7.642], [5.176, 5.778, 4.231], [8.259, 6.418, 4.743]]}}, "structure_relaxed_by_dft": {"cubic_cell_side_angstrom": 11.013, "positions_angstrom": {"O": [[6.222, 1.515, 2.592], [2.513, 4.627, 7.887], [3.843, 2.293, 7.116], [9.709, 6.146, 3.67], [9.989, 1.857, 6.783], [9.707, 6.952, 0.886], [8.878, 1.664, 9.448], [4.323, 10.826, 0.602], [7.921, 2.11, 4.734], [5.799, 5.252, 0.536], [2.325, 8.807, 9.236], [5.978, 2.153, 0.099], [9.756, 4.382, 1.649], [1.09, 5.832, 0.445], [2.826, 3.1, 4.35], [5.385, 9.689, 5.953], [3.58, 8.268, 1.007], [7.888, 6.349, 9.643], [3.134, 4.863, 10.404], [3.263, 6.307, 4.432], [1.077, 7.182, 2.87], [9.841, 0.025, 3.789], [0.235, 5.916, 8.892], [4.914, 1.268, 4.952], [9.376, 10.582, 8.13], [3.856, 5.71, 1.999], [6.962, 5.702, 3.23], [6.884, 7.91, 1.082], [7.776, 10.763, 1.646], [3.44, 10.522, 7.485], [1.098, 4.415, 2.596], [3.448, 2.866, 1.602], [3.233, 0.606, 2.889], [0.94, 0.144, 7.707], [0.818, 6.38, 5.689], [1.59, 9.984, 1.92], [0.657, 1.458, 2.334], [4.79, 4.665, 5.75], [7.597, 2.928, 7.545], [5.399, 3.509, 8.953], [5.294, 7.18, 10.15], [6.026, 7.045, 5.282], [7.544, 3.88, 10.08], [10.287, 3.24, 4.469], [5.26, 7.507, 3.025], [6.031, 0.926, 7.99], [10.097, 4.565, 6.805], [0.626, 9.18, 4.623], [5.466, 9.968, 2.761], [7.297, 10.519, 4.595], [7.735, 9.004, 9.493], [9.671, 9.179, 10.973], [9.007, 7.098, 6.334], [10.813, 0.35, 10.205], [1.231, 3.359, 0.107], [7.785, 4.8, 5.575], [5.284, 5.762, 8.068], [8.986, 2.076, 2.252], [0.71, 2.901, 8.705], [5.237, 3.893, 3.354], [1.35, 0.785, 5.003], [3.228, 8.958, 3.92], [7.89, 8.282, 4.126], [0.106, 8.334, 7.496], [7.049, 0.255, 10.229], [2.637, 8.202, 6.418]], "Sr": [[7.237, 3.754, 1.73], [1.224, 3.031, 6.07], [1.023, 8.319, 0.164], [9.409, 9.584, 5.886], [4.851, 8.146, 7.873], [2.03, 1.085, 0.357]], "Ta": [[6.255, 5.3, 9.704], [8.703, 3.214, 6.083], [10.594, 2.973, 2.689], [6.082, 0.456, 0.961], [6.971, 2.166, 9.31], [10.807, 5.972, 2.046], [3.555, 9.812, 2.265], [6.085, 8.928, 4.328], [5.075, 7.053, 1.046], [8.89, 10.586, 9.906], [2.581, 4.479, 1.259], [1.389, 4.563, 9.605], [10.679, 1.303, 8.474], [10.596, 6.377, 7.076], [8.013, 0.725, 3.36], [1.918, 7.633, 4.603], [4.142, 2.277, 3.501], [0.739, 10.886, 3.61], [4.744, 0.572, 6.702], [8.253, 7.776, 10.845], [4.293, 4.149, 7.453], [1.737, 9.371, 7.631], [5.032, 5.69, 4.066], [8.092, 6.397, 4.584]]}}, "run_times": ["melt and quench on the learned potential PET-MAD-S 1.6 (with VASP's single points, to correct its pressure), 6 runs (96 atoms): 5,537 to 16,046 s each on 4 vCPUs (AMD EPYC).", "r²SCAN+rVV10 relaxation in VASP, 6 runs (96 atoms): 349 to 3,327 s each on 16 vCPUs (AMD EPYC, Intel Xeon).", "r²SCAN response to a field in VASP, 4 runs (96 atoms): 2,451 to 2,763 s each on 16 vCPUs (AMD EPYC).", "r²SCAN+rVV10 force constants in VASP, 4 runs (96 atoms): 574 to 793 s each on 16 vCPUs (AMD EPYC).", "r²SCAN+rVV10 elastic constants in VASP, 5 runs (96 atoms): 761 to 1,449 s each on 16 vCPUs (AMD EPYC, Intel Xeon).", "HSE06 levels in VASP, 4 runs (96 atoms): 266 to 360 s each on 16 vCPUs (AMD EPYC, Intel Xeon).", "r²SCAN optical spectrum in VASP, 4 runs (96 atoms): 603 to 1,015 s each on 16 vCPUs (AMD EPYC, Intel Xeon).", "r²SCAN response to a field in VASP (again, by damped steps, as the Born charges had missed their sum rule) (96 atoms): 5,346 s on 16 vCPUs (AMD EPYC).", "r²SCAN+rVV10 elastic constants in VASP, with no result: 1,889 s on 16 vCPUs (AMD EPYC)."]}